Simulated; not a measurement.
{"formula": "Co5Ir4", "space_group": "I4/mmm", "property": "magnetic ground state among collinear orders", "method": {"name": "r²SCAN", "program": "dft", "known_error": "On metals of V to Ni other than oxides and halides in our tests, it told rightly whether a magnet has a net moment or is an antiferromagnet in 82 of 96, made strong magnets' net moments 14% too large on average, and gave moments to 13 of 22 that have no magnetic order. Its competing phases and elements may have used one too. Put on one zero, their energies agreed within 0.13 meV per atom in nine of ten, but about one magnetic run in fifty ended in another state."}, "notes": ["The moments are spins alone, and a site's is that within a sphere whose radius is about 0.4 of its atom's shortest bond.", "A label such as Co1 counts that element's sites, in the structure's order.", "The values with spin–orbit coupling rest on a further run, with no atom moved and the spins started along c. All the others leave it out.", "Moments that are too large can reverse the polarisation's sign, as they do in iron.", "r²SCAN puts the magnetic metals Cr, Fe and Co too low in energy beside many of their compounds, so one that has been made can seem unstable, most of all where that element is among its competing phases.", "In our tests r²SCAN made most magnetic metals' net moments too large, a few by over half. A weak moment can be several times too large, and even a large one may not be real."], "caution": "Some of these results are doubtful; see the notes after them.", "structure": {"cell": {"a": 7.821, "c": 3.67}, "sites": [["Co", "2a", 0, 0, 0], ["Co", "8i", 0.3422, 0, 0], ["Ir", "8h", 0.3339, 0.3339, 0]], "relaxed_in": "r²SCAN", "starting_structure": "a calculated one from the Alexandria database"}, "values": {"magnetic_order": "ferromagnetic", "kind_of_order_is_decided_in_this_method": true, "net_moment_μB_per_formula_unit": 10.01, "magnetisation_T": 1.04, "site_moments_μB": {"Co1": 1.82, "Co2": 1.95, "Ir": 0.26}, "spin_polarisation_at_fermi_level_percent": -30, "with_spin_orbit": {"sizes_of_spin_moments_μB": {"Co": {"from": 1.78, "to": 1.93}, "Ir": 0.25}, "net_spin_moment_μB_per_formula_unit": 9.89}, "without_it_on_the_same_k_points": {"sizes_of_spin_moments_μB": {"Co": {"from": 1.78, "to": 1.94}, "Ir": 0.25}, "net_spin_moment_μB_per_formula_unit": 9.91}, "list_of_orders": [{"order": "parallel spins", "energy_meV_per_magnetic_atom": 0}, {"order": "spins opposed in none of the Co2–Co2 pairs at 2.47 Å, none at 2.53 Å, half of the Co1–Co2 pairs at 2.68 Å and all of the Co2–Co2 pairs at 3.78 Å", "energy_meV_per_magnetic_atom": 16.0}, {"order": "spins opposed in none of the Co2–Co2 pairs at 2.47 Å, none at 2.53 Å, half of the Co1–Co2 pairs at 2.68 Å and half of the Co2–Co2 pairs at 3.78 Å", "energy_meV_per_magnetic_atom": 23}, {"order": "spins opposed in all of the Co2–Co2 pairs at 2.47 Å, half at 2.53 Å, none of the Co1–Co2 pairs at 2.68 Å and none of the Co2–Co2 pairs at 3.78 Å", "energy_meV_per_magnetic_atom": 146}]}, "ground_state": {"method": "r²SCAN", "program": "dft", "energy_above_hull_meV_per_atom": 75}, "notes_on_the_results": {"notes": ["By their coarse meshes of k-points, the list's energies can be several meV off.", "The polarisation is averaged over about 0.1 eV, and is negative since it favours the minority spin.", "This is the lowest state found from 13 collinear starts. The list's distances and energies, per Co, are from rougher runs with fewer k-points, on the structure relaxed from parallel spins. With the two compared states relaxed and with the full k-points, the best other state lies 9.1 meV per Co higher. The list leaves out further states, from +59 up."]}}